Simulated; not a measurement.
{"what": "The passage of one Li atom through monolayer 1T-PtSe₂ with two Se vacancies, one in each face and as close as they can be.", "series": ["Metals through monolayer 1T-PtSe₂ with two Se vacancies, one in each face and as close as they can be (the metal changes)", "Li through openings in monolayer 1T-PtSe₂ (the opening changes)", "Li through sheets with two chalcogen vacancies, one in each face and as close as they can be (the sheet changes)"], "method": "Plane-wave PAW DFT in our DFT code, with a smooth cutoff about 570 eV, Gaussian smearing of 0.01 eV, a dipole correction and a search for lower electronic states at each minimum and top. Structures, and every value that names no other method, are from r²SCAN+rVV10 on Γ alone, at its own lattice constant. The values of HSE06+rVV10, rev-vdW-DF2, RPBE are single points at those structures, and not their own minima or saddles. HSE06's rVV10 has our DFT code's own fitted damping. RPBE has no dispersion. Each value under energies includes the change that r²SCAN+rVV10 gave on a Γ-centred 3×3 k-mesh. The periodic cell is neutral, with one guest, and the sheet free-standing, with no substrate, metal film or field. Energies are static, with no zero-point or thermal terms, and with collinear spin and no spin–orbit coupling.", "search": "The learned potential PET-MAD-S 1.6 proposed the structures: it dropped the atom on up to ten spots of each face (or of one, where they're alike) and put it at 16 random places in the sheet, all within 3.4 Å of the defect's middle, and relaxed 14 ways through, of which 2 had their minima relaxed in DFT. The minima and tops given here were then relaxed in r²SCAN+rVV10, with every atom free and the cell fixed, the tops by a climbing elastic band. The atom was also dropped into the widest channel in r²SCAN+rVV10 itself. The path is the lowest over all those hops, which may be joined through copies by symmetry. Hops that looked far lower than the highest weren't climbed. No path was tried on which the atom stays behind in place of one of the sheet's, so a lower route may exist. The landings and the path were chosen on the coarser k-mesh. In choosing the deepest minimum, one more within 0.15 eV of the lowest was also compared on the finer one.", "lab_check": "The barriers are unchecked, as we found no measured one for a metal's passage through a known opening. Against related measurements, mostly on supported sheets or bulk crystals, r²SCAN+rVV10 missed two of our marks. Taking a top under the free atom's energy plus 0.3 eV as passable, it gave 4 of 5 reported outcomes (3 of them inferred with DFT's help), but not the only one that was blocked, Au at bilayer silica. For K on graphene it gave a binding 46% (0.46 eV) stronger, and a height just over 7% lower, than those on graphite, against marks of 25% and 7%. It met our marks on 6 bond lengths in graphene's holes (1.2% off on average; 4 are EXAFS fits of N-doped carbon powders) and on adatoms' sites and magnetism (5 of 6 right, but not Co's site).", "known_errors": "The search can miss a lower path or minimum. A second one, with other random starts and twice the effort, moved 5 of 58 random cases' barriers by over 0.1 eV: one down by 0.4 eV (53%), and four up by 8 to 14%. Another learned potential led DFT to a barrier over 0.1 eV lower in 2 of 27 (by 4 to 5%), and to such a deeper minimum in 1 of 28 (by 7% of its binding). Cells about twice as large moved 10 barriers by 0.05 eV on average (1.5% of their mean, but 45% of the smallest), and their binding energies by up to 7%, though the cases that depend most on the k-mesh weren't among them. In 4 cases VASP, on the same structures, differed by up to 0.02 eV in the barrier (at most 8%) and up to 0.13 eV in the binding energy (29% of that one).", "definitions": "A minimum counts if the guest has pulled none of the sheet's atoms from its place and lies within 4.2 Å of the defect's axis, or else only where no other was found. A landing is the lowest such one that an atom dropped from that side relaxed into, which can lie within the sheet, or at which the proposed paths stopped at over 1.8 Å from the middle on that side, if the way from there has the same top. A barrier is the path's top over that landing, so it leaves out the energy to get away again afterwards. The binding energy is the free atom's and the empty sheet's, less that of the deepest minimum that counts, which needn't lie on the path. A height is over the sheet's middle plane, as that lies about the atom. The solid metal is bcc Li.", "doubts": ["Some of these results are doubtful; see the notes after them."], "empty_sheet": {"cell": "Pt16Se30", "unstrained_lattice_constant_A": 3.684, "faces_are_alike": true, "widest_straight_channel_radius_to_the_nuclei_A": 2.01, "cell_moment_muB": {"r²SCAN+rVV10": 0.0, "HSE06+rVV10": 0.0, "rev-vdW-DF2": 0.0, "RPBE": 0.0}, "highest_filled_and_lowest_empty_level_from_the_upper_vacuum_eV": {"r²SCAN+rVV10": [-5.62, -4.86], "HSE06+rVV10": [-5.77, -4.76]}, "about": "This is the lowest form that was found from starts near the plain cut. One whose atoms have hopped to other sites could be lower.", "largest_move_as_the_opening_relaxed_A": 0.13}, "free_atom_moment_muB": {"r²SCAN+rVV10": 1.0, "HSE06+rVV10": 1.0, "rev-vdW-DF2": 1.0, "RPBE": 1.0}, "energies": {"barrier_from_above_eV": {"r²SCAN+rVV10": 0.94, "HSE06+rVV10": 0.95, "rev-vdW-DF2": 0.94, "RPBE": 0.99}, "binding_energy_eV": {"r²SCAN+rVV10": 3.06, "HSE06+rVV10": 3.12, "rev-vdW-DF2": 2.86, "RPBE": 2.58}, "top_over_the_free_atom_eV": {"r²SCAN+rVV10": -2.11, "HSE06+rVV10": -2.17, "rev-vdW-DF2": -1.92, "RPBE": -1.58}, "deepest_minimum_over_the_solid_metal_eV": {"r²SCAN+rVV10": -1.44}, "top_over_the_solid_metal_eV": {"r²SCAN+rVV10": -0.49}, "deepest_minimum_over_an_adatom_on_the_perfect_sheet_eV": {"r²SCAN+rVV10": -0.97, "HSE06+rVV10": -1.12, "rev-vdW-DF2": -0.85, "RPBE": -0.87}, "top_over_an_adatom_on_the_perfect_sheet_eV": {"r²SCAN+rVV10": -0.02, "HSE06+rVV10": -0.17, "rev-vdW-DF2": 0.09, "RPBE": 0.13}}, "agreement": {"barrier_from_above": "The 4 functionals span 0.05 eV (5% of r²SCAN+rVV10's value), and agree on the sign.", "binding_energy": "The 4 functionals span 0.54 eV (18% of r²SCAN+rVV10's value), and agree on the sign.", "top_over_the_free_atom": "The 4 functionals span 0.59 eV (28% of r²SCAN+rVV10's value), and agree on the sign."}, "rates": {"about": "log₁₀ of the passages a second of an atom at the upper landing, by Arrhenius's law with an assumed, and not calculated, attempt frequency of 10¹³ per second. It leaves out getting away on the far side, and the atom's leaving by easier ways.", "at_100_C": {"r²SCAN+rVV10": 0.3, "HSE06+rVV10": 0.2, "rev-vdW-DF2": 0.3, "RPBE": -0.4, "spread_in_decades": 0.7}, "at_400_C": {"r²SCAN+rVV10": 6.0, "HSE06+rVV10": 5.9, "rev-vdW-DF2": 6.0, "RPBE": 5.6, "spread_in_decades": 0.4}}, "landing_from_above": {"height_A": 1.91, "nearest_neighbours_A": {"Pt": [2.66, 2.66]}, "guest_hirshfeld_moment_muB": 0.02, "guest_bader_charge_e": 0.91, "largest_move_of_a_sheet_atom_A": 0.1, "cell_moment_muB": {"r²SCAN+rVV10": 1.0, "HSE06+rVV10": 1.0, "rev-vdW-DF2": 1.0, "RPBE": 1.0}, "highest_filled_and_lowest_empty_level_from_the_upper_vacuum_eV": {"r²SCAN+rVV10": [-4.96, -4.43], "HSE06+rVV10": [-5.32, -4.31]}}, "top_of_the_path": {"height_A": 0.03, "nearest_neighbours_A": {"Pt": [2.32, 2.32, 2.54], "Se": [2.65, 2.65]}, "guest_hirshfeld_moment_muB": 0.02, "guest_bader_charge_e": 0.85, "largest_move_of_a_sheet_atom_A": 0.5, "cell_moment_muB": {"r²SCAN+rVV10": 1.0, "HSE06+rVV10": 1.0, "rev-vdW-DF2": 1.0, "RPBE": 1.0}, "highest_filled_and_lowest_empty_level_from_the_upper_vacuum_eV": {"r²SCAN+rVV10": [-5.4, -4.91], "HSE06+rVV10": [-5.73, -4.77]}, "energy_of_bending_the_sheet_alone_eV": 0.9}, "path": {"about": "From above to below, in r²SCAN+rVV10, without the finer mesh. Energies count from the landing from above, and the images' include the smearing's entropy.", "steps": [{"minimum_eV": 0.0, "height_A": 1.91, "nearest_neighbours_A": {"Pt": [2.66, 2.66]}}, {"hop": "climbed", "top_eV": 0.8, "images_height_A": [1.91, 1.98, 1.46, 0.71, 0.03, -0.53, -1.02, -1.59, -1.91], "images_eV": [0.0, 0.0, 0.22, 0.65, 0.8, 0.71, 0.48, 0.11, 0.0], "images_cell_moment_muB": [1.0, 1.0, 1.0, 1.0, 1.0, 1.0, 1.0, 1.0, 1.0]}, {"minimum_eV": 0.0, "height_A": -1.91, "nearest_neighbours_A": {"Pt": [2.66, 2.66]}}], "crosses_this_far_from_the_axis_A": 0.7, "higher_paths_tops_eV": [1.3]}, "structures": {"about": "Cartesian positions in Å, from r²SCAN+rVV10, of the guest and of 24 of the sheet's atoms about its way.", "cell": [[14.737, 0.0, 0.0], [-7.368, 12.763, 0.0], [0.0, 0.0, 17.0]], "empty": ["Pt -0.85 1.48 0.00", "Pt -2.74 4.75 0.00", "Se -0.89 3.64 1.27", "Se -2.71 2.59 -1.27", "Pt 2.74 -4.75 0.00", "Pt 0.85 -1.48 0.00", "Se 2.71 -2.59 1.27", "Se 0.89 -3.64 -1.27", "Pt 2.72 1.57 -0.09", "Se 4.52 0.53 1.29", "Se 2.66 -0.51 -1.37", "Pt 0.90 4.73 -0.05", "Se 2.72 3.66 1.29", "Se 0.89 2.56 -1.37", "Pt 4.55 -1.58 -0.05", "Se 4.64 2.68 -1.32", "Se -4.64 -2.68 1.32", "Pt -4.55 1.58 0.05", "Se -2.66 0.51 1.37", "Se -4.52 -0.53 -1.29", "Pt -0.90 -4.73 0.05", "Pt -2.72 -1.57 0.09", "Se -0.89 -2.56 1.37", "Se -2.72 -3.66 -1.29"], "landing_from_above": ["Li 0.68 0.39 1.88", "Pt -0.82 1.51 0.00", "Pt -2.75 4.75 -0.01", "Se -0.89 3.69 1.29", "Se -2.78 2.63 -1.33", "Pt 2.74 -4.76 -0.01", "Pt 0.89 -1.47 0.00", "Se 2.75 -2.61 1.29", "Se 0.89 -3.72 -1.33", "Pt 2.70 1.56 -0.07", "Se 4.52 0.51 1.31", "Se 2.69 -0.53 -1.37", "Pt 0.91 4.75 -0.05", "Se 2.70 3.66 1.31", "Se 0.89 2.59 -1.37", "Pt 4.57 -1.59 -0.05", "Se 4.62 2.67 -1.29", "Se -4.64 -2.68 1.32", "Pt -4.56 1.59 0.05", "Se -2.65 0.53 1.34", "Se -4.53 -0.52 -1.29", "Pt -0.91 -4.75 0.05", "Pt -2.72 -1.57 0.08", "Se -0.87 -2.56 1.34", "Se -2.72 -3.66 -1.29"], "top_of_the_path": ["Li -0.57 -0.33 0.00", "Pt -1.03 1.94 -0.07", "Pt -2.76 4.79 0.02", "Se -0.90 3.90 1.45", "Se -2.91 2.74 -1.43", "Pt 2.77 -4.79 0.02", "Pt 1.17 -1.86 -0.07", "Se 2.93 -2.73 1.45", "Se 0.92 -3.89 -1.43", "Pt 2.69 1.55 -0.07", "Se 4.52 0.53 1.32", "Se 2.77 -0.57 -1.36", "Pt 0.92 4.81 0.02", "Se 2.71 3.65 1.32", "Se 0.89 2.69 -1.36", "Pt 4.62 -1.61 0.02", "Se 4.60 2.66 -1.33", "Se -4.67 -2.70 1.39", "Pt -4.62 1.61 -0.03", "Se -2.70 0.60 1.27", "Se -4.56 -0.54 -1.32", "Pt -0.92 -4.81 -0.03", "Pt -2.76 -1.60 0.03", "Se -0.83 -2.64 1.27", "Se -2.75 -3.68 -1.32"]}, "notes_on_the_results": {"doubts": ["The finer k-mesh moved r²SCAN+rVV10's barrier from 0.80 to 0.94 eV, so it probably depends on the cell's size too."]}, "run_times": ["relaxation with r²SCAN+rVV10 in our DFT code (3 atoms): 9 s on 8 vCPUs (AMD EPYC).", "starting structures, relaxed by the learned potential PET-MAD-S 1.6 (46 atoms): 24 s on 4 vCPUs (AMD EPYC).", "r²SCAN+rVV10 relaxations in our DFT code, with searches for lower electronic states, 24 runs (46 to 47 atoms): 107 to 687 s each on 16 vCPUs (AMD EPYC, AMD EPYC 9R45, Intel Xeon).", "a search for resting places and paths, by the learned potential PET-MAD-S 1.6 (47 atoms): 445 s on 8 vCPUs (Intel Xeon).", "r²SCAN+rVV10 climbing elastic band in our DFT code, with a search for lower electronic states at its top, 4 runs (47 atoms): 661 to 2,950 s each on 16 vCPUs (AMD EPYC, Intel Xeon).", "single points in our DFT code, with searches for lower electronic states, by r²SCAN+rVV10, rev-vdW-DF2, RPBE, 5 runs (1 to 47 atoms): 57 to 1,430 s each on 16 vCPUs (AMD EPYC, AMD EPYC 9755).", "HSE06+rVV10 single point in our DFT code, started from r²SCAN+rVV10's, with searches for lower electronic states, 3 runs (1 to 47 atoms): 13 to 64 s each on one H100.", "single points in our DFT code, with searches for lower electronic states, by r²SCAN+rVV10 (46 atoms): 229 s on 16 vCPUs (Intel Xeon).", "HSE06+rVV10 single point in our DFT code, started from r²SCAN+rVV10's, with searches for lower electronic states (46 atoms): 36 s on one H200.", "r²SCAN+rVV10 relaxation of the solid metal in our DFT code (1 atoms): 12 s on 8 vCPUs (AMD EPYC)."]}